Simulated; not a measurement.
{"formula": "Hf2Pt2GaBi", "space_group": "I-42d", "property": "refractive index and optical absorption", "method": {"name": "r²SCAN by independent particles, moved to HSE06's gap, without excitons, local fields, phonons or spin–orbit coupling", "program": "dft", "known_error": "In our tests on 54 crystals with direct gaps over 1.2 eV, it missed the refractive index measured below the gap by 3% on average, while Abbe numbers were about a quarter too high, and absorption near the edge was often only half the measured."}, "notes": ["If p, d or f levels of Pt and Bi form a band edge, spin–orbit coupling mixes them, which can brighten a weak or forbidden transition, though not one that parity forbids.", "The onsets share the error of HSE06's gap. In our tests on nine compounds of Pd, Pt or Ir without moments, none an oxide, fluoride or chloride, HSE06 missed the measured gap by 0.3 eV on average, either way.", "The remaining notes are on the crystal's structure and ground state.", "In an intermetallic compound, boride, carbide or silicide of a transition metal, the gap in r²SCAN can be too wide as well as too narrow.", "With spin–orbit coupling a gap in r²SCAN is usually too narrow, so it needn't be nearer the real one than the gap without."], "caution": "Some of these results are doubtful; see the notes after them.", "values": {"refractive_index_at_long_wavelengths": 4.12, "electronic_permittivity": 17.0, "refractive_index_at_589_nm": 5.26, "refractive_index_at_589_nm_by_polarisation": {"across c": 5.24, "along c": 5.3}, "birefringence_at_long_wavelengths": 0.008, "birefringence_at_589_nm": 0.063, "abbe_number": null, "onset_of_direct_absorption_at_1_per_μm_eV": 1.51, "onset_above_band_gap_eV": 0.41, "onset_of_direct_absorption_at_10_per_μm_eV": 1.69, "direct_absorption_at_589_nm_per_μm": 19, "efficiency_of_an_ideal_solar_cell_0.5_μm_thick_by_direct_absorption_percent": 21.4}, "structure": {"cell": {"a": 6.331, "c": 12.597}, "sites": [["Hf", "8c", 0, 0, 0.244], ["Pt", "8d", 0.2352, 0.25, 0.125], ["Ga", "4a", 0, 0, 0], ["Bi", "4b", 0, 0, 0.5]], "relaxed_in": "r²SCAN", "starting_structure": "a calculated one from the Open Quantum Materials Database"}, "ground_state": {"method": "r²SCAN", "program": "dft", "energy_above_hull_meV_per_atom": 9, "magnetic_order": "none"}, "notes_on_the_results": {"notes": ["Every transition is moved up by 0.15 eV, which makes the least direct gap 1.10 eV, as in HSE06. That is also its band gap.", "The transition across r²SCAN's least direct gap, at Γ, is forbidden or nearly so: its Kane energy 2|p|²/m is under 0.01 eV. The first transition at that point whose mean Kane energy is 1 eV or more lies 0.42 eV higher.", "Direct absorption that is under 1 per μm, but can still matter in a thick piece, begins at the least direct gap of 1.10 eV.", "The polarisations' onsets lie close together: their spread, from where one reaches 1 per μm to where all do, is 0.01 eV.", "Up to 8 eV, the mean ε₂, smoothed by 0.1 eV, has peaks of 25 at 3.0 eV, 24 at 3.6 eV and 11 at 6.6 eV.", "Light of 589 nm lies above the direct gap, so the index there is the real part of a complex one, which we haven't tested and which can change fast with the wavelength. The mean index rises by 0.1652 from 656 to 486 nm, for an Abbe number of 25.8, which doesn't count, since the crystal absorbs at or near those wavelengths.", "Sunlight (AM1.5G) offers 44.2 mA/cm² above the band gap of 1.10 eV, of which a film 500 nm thick on a mirror, with no reflection at its front, absorbs 29.1. With only the radiative loss of a perfect absorber with that gap, a film's efficiency would be 21.4%.", "Spin–orbit coupling, which is left out, narrows the least direct gap by 0.11 eV, and may move the onsets by as much."]}, "run_times": {"this_property": ["HSE06 single point with band energies (12 atoms, 75 k-points, bands at 4 k-points): 86 s on 16 vCPUs (Intel Xeon).", "r²SCAN single point with independent-particle optics (12 atoms, 147 k-points, 205 bands, k·p interpolation between the k-points): 2.1 min on 4 vCPUs (AMD EPYC).", "r²SCAN single point with independent-particle optics (12 atoms, 147 k-points, 1 k-point for the optics, 58 empty bands): 51 s on 4 vCPUs (AMD EPYC).", "Together these used 35 vCPU-minutes."]}}